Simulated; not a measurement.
{"formula": "Sc2Pt2GaAl3", "space_group": "Cm", "property": "electric field gradients and quadrupole couplings", "method": {"name": "r²SCAN", "program": "dft", "known_error": "These runs use's own PAW data, which differ from the ground state's."}, "notes": ["The gradients are for atoms at rest. Vzz is the tensor's principal value of largest size. A coupling is the size of eQVzz/h, for the isotope's tabulated quadrupole moment Q (Stone, IAEA, INDC(NDS)-0833, 2021). A site's number counts its element's sites in the structure's order.", "Spin–orbit coupling is left out, which can move the gradients at and beside Pt. In our tests it moved some heavy elements' by next to nothing, and Bi's in Bi₂Se₃ by over half."], "caution": "Some of these results are doubtful; see the notes after them.", "values": {"sites": {"Sc1": {"Vzz_1e21_V_per_m2": -4.19, "asymmetry": 0.72, "isotope": "45Sc", "quadrupole_coupling_size_MHz": 22.3, "highest_NQR_line_MHz": 4.52}, "Sc2": {"Vzz_1e21_V_per_m2": -3.69, "asymmetry": 0.98, "isotope": "45Sc", "quadrupole_coupling_size_MHz": 19.6, "highest_NQR_line_MHz": 3.78}, "Pt1": {"Vzz_1e21_V_per_m2": 12.8, "asymmetry": 0.11, "Vzz_axis": "at 41° to its shortest bond (to Al)"}, "Pt2": {"Vzz_1e21_V_per_m2": 12.8, "asymmetry": 0.32, "Vzz_axis": "along c"}, "Ga": {"Vzz_1e21_V_per_m2": 3.03, "asymmetry": 0.19, "isotope": "69Ga", "quadrupole_coupling_size_MHz": 12.5, "highest_NQR_line_MHz": 6.3}, "Al1": {"Vzz_1e21_V_per_m2": 1.35, "asymmetry": 0.13, "isotope": "27Al", "quadrupole_coupling_size_MHz": 4.77, "highest_NQR_line_MHz": 1.43}, "Al2": {"Vzz_1e21_V_per_m2": 1.45, "asymmetry": 0.47, "isotope": "27Al", "quadrupole_coupling_size_MHz": 5.14, "highest_NQR_line_MHz": 1.48}, "Al3": {"Vzz_1e21_V_per_m2": 1.9, "asymmetry": 0.11, "isotope": "27Al", "quadrupole_coupling_size_MHz": 6.75, "highest_NQR_line_MHz": 2.02}}}, "structure": {"cell": {"a": 9.753, "b": 4.172, "c": 6.749, "beta": 90.29}, "sites": [["Sc", "2a", 0, 0, 0], ["Sc", "2a", 0.1499, 0, 0.5045], ["Pt", "2a", 0.2812, 0, 0.0009], ["Pt", "2a", 0.8652, 0, 0.5024], ["Ga", "2a", 0.4467, 0, 0.7057], ["Al", "2a", 0.434, 0, 0.3057], ["Al", "2a", 0.7141, 0, 0.202], ["Al", "2a", 0.7146, 0, 0.8036]], "relaxed_in": "r²SCAN", "starting_structure": "a calculated one from the Open Quantum Materials Database"}, "ground_state": {"method": "r²SCAN", "program": "dft", "energy_above_hull_meV_per_atom": 25, "magnetic_order": "none"}, "notes_on_the_results": {"notes": ["By Löwdin's projections in the DFT code, Pt1's d orbitals hold 8.99 electrons, and dxy + dx²−y² − (dxz + dyz)/2 − dz² is +0.01, with z along the axis of Vzz; Pt2's d orbitals hold 8.99 electrons, and dxy + dx²−y² − (dxz + dyz)/2 − dz² is +0.02, with z along the axis of Vzz. These counts move charge from anions to cations, so they compare only between sites with like neighbours, and to about 0.03 electron. A positive imbalance makes Vzz more positive, but uneven p orbitals, which aren't counted, often outweigh it.", "The gradient at Pt1 and Pt2 is what is left of large parts that cancel.", "At Sc1, Sc2, Ga, Al1, Al2 and Al3, a coarser mesh of k-points may change the gradient by up to a quarter, or by 0.04 × 10²¹ V/m² where it is small.", "We haven't compared a gradient at Pt1 and Pt2 with measurement, so the known error doesn't cover it.", "Where the asymmetry is near 1, Vzz's sign and axis say little."]}, "run_times": {"this_property": ["r²SCAN single point with electric field gradients (8 atoms, 2,916 k-points): 4.4 min on 4 vCPUs (Intel Xeon).", "r²SCAN single point with electric field gradients on a coarser k-mesh as a check (8 atoms, 1,350 k-points): 2.8 min on 4 vCPUs (Intel Xeon).", "r²SCAN single point (8 atoms, 750 k-points): 19 s on 16 vCPUs (AMD EPYC).", "Together these used 34 vCPU-minutes."]}}